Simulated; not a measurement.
{"material": "amorphous C₈₉Si₁₁ at 3.146 g/cm³", "nominal_atomic_percent": {"C": 89.0, "Si": 11.0}, "how_its_cells_were_made": "Learned potentials (NEPs) cooled 6 melts of about 100 atoms (starting temperature 5000 to 5500 K) at 11 to 780 K/ps, at the stated density. Of several coolings of each, the amorphous one of lowest energy was annealed by the learned potential PET-MAD. The amorphous ones were 6 from NEP89. VASP, in r²SCAN+rVV10 without spin, then relaxed each glass's atoms at 0 K. Springs hindered gas molecules from forming while it was hot. The density is an input. So fast a quench leaves far more dangling bonds than a real film has, and the composition may really crystallise or unmix.", "cells": 6, "density": {"method": "It's an input.", "g_per_cm3": 3.15}, "pressure": {"method": "The static pressure at that density, in r²SCAN+rVV10 by our DFT code.", "known_error": "It was within 1.5 GPa of VASP's in 19 films. It depends on the quench, and isn't a prediction of a deposited film's stress.", "gpa": 5.3}, "thermal_conductivity": {"method": "Calculated by the harmonic theory of Allen and Feldman, in r²SCAN+rVV10 without spin, by our plane-wave PAW DFT code. That relaxed each cell's atoms again at its volume, to 0.003 eV/Å, and found its force constants by perturbation theory, at 500 eV and the k-point (¼, ¼, ¼). They were interpolated to 4×4×4 wavevectors, with the long-ranged forces of the Born charges. Those forces are left out in cells 1, 2, 3 and 6, where the filled and empty levels at that k-point, which may be a defect's, lie within 0.5 eV, and the levels there are smeared by 0.05 eV. A mode's diffusivity sums its couplings to the others by the heat flux, and we gave that sum's delta function a Gaussian's standard deviation of 2.7 to 2.8 meV, which is four spacings of the lower half of the modes. The modes have Bose–Einstein statistics, and the structure is frozen at every temperature. Anharmonicity, the long free paths of sound waves, any electrons' heat and a film's interfaces are left out.", "known_error": "It failed its check, and can read far too low. For 17 films of silicon nitride, silicon and carbon at room temperature, it gave a median 0.7 of the measured value, and 0.4 to 1.0 for eight in ten. It told them apart no better than one constant does. Hydrogenated silicon came out at a third of the measured value, and a bulk diamond-like carbon at under a tenth. Three carbon films read 0.8 to 1.5 at room temperature, and 0.4 to 0.9 at 100 K.", "numerical_tests": "In tests on ten networks' cells, more k-points moved the value at 300 K by 1% or less, and the Born charges' forces by up to 3%. Twice the atoms raised silicon's by 11%. VASP's force constants, with our own sum, agreed within about 1% in one cell.", "cautions": ["Some of these results are doubtful; see the notes after them."], "at_300_k_w_per_m_k": 1.66, "its_standard_error_over_the_cells": 0.02, "by_cell_at_300_k_w_per_m_k": {"1": 1.67, "2": 1.73, "3": 1.67, "4": 1.67, "5": 1.61, "6": 1.59}, "thermal_diffusivity_at_300_k_mm2_per_s": 0.772, "by_temperature_w_per_m_k": {"100 K": 0.403, "150 K": 0.747, "200 K": 1.09, "250 K": 1.4, "300 K": 1.66, "400 K": 2.04, "500 K": 2.3, "600 K": 2.46}, "notes_on_the_results": {"cautions": ["In cell 3, some interpolated modes away from Γ are imaginary, and are left out.", "In cells 2, 3, 4 and 6, halving or doubling the Gaussian changes the value at 300 K by 10 to 13%.", "In every cell, halving or doubling the Gaussian changes the value at 100 K by 29 to 39%."]}}, "minimum_thermal_conductivity": {"method": "Cahill and Pohl's formula, for comparison, with the speeds of sound from Voigt's averages of VASP's r²SCAN+rVV10 elastic constants. For those a learned potential proposed how the ions follow a strain.", "known_error": "For 17 films, the value at 300 K was a median 0.75 of the measured one, and 0.55 to 1.5 for eight in ten. It told them apart no better than one constant does.", "longitudinal_and_transverse_speeds_km_per_s": [13.9, 8.65], "at_300_k_w_per_m_k": 1.9, "at_high_temperature_w_per_m_k": 4.6}, "thermodynamics": {"method": "Our harmonic sums over the same r²SCAN+rVV10 modes of our DFT code, at constant volume.", "known_error": "They weren't checked against measurements. They leave out anharmonicity, expansion, the glass transition and the configurational entropy.", "heat_capacity_j_per_g_k": {"100 K": 0.0881, "150 K": 0.214, "200 K": 0.366, "250 K": 0.527, "300 K": 0.683, "400 K": 0.952, "500 K": 1.15, "600 K": 1.3}, "vibrational_entropy_at_300_k_j_per_k_and_mole_of_atoms": 5.27, "zero_point_energy_mev_per_atom": 153.0}, "vibrations": {"method": "Our sums over the same harmonic r²SCAN+rVV10 modes and Allen–Feldman diffusivities of our DFT code, with the cells pooled. A participation ratio is 1 where all atoms share a mode's energy equally.", "known_error": "They weren't checked against measurements. In four cells of various glasses, VASP's wavenumbers agreed within about 5 cm⁻¹ (root mean square). So small a cell describes the lowest band poorly, and overstates a localised mode's participation ratio.", "columns": ["per cent of the modes", "their mean diffusivity in mm²/s", "per cent of the conductivity at 300 K", "their mean participation ratio at Γ", "per cent of the infrared intensity at Γ, by the Born charges of cells 4 and 5"], "by_wavenumber_per_cm": {"0 to 100": [0.2, 3.375, 2.7, 0.03, 0.0], "100 to 200": [1.5, 2.689, 13.5, 0.12, 2.6], "200 to 300": [4.6, 1.105, 15.6, 0.2, 6.7], "300 to 400": [7.0, 0.833, 15.8, 0.27, 7.1], "400 to 500": [7.6, 0.76, 13.6, 0.41, 7.2], "500 to 600": [8.3, 0.752, 12.4, 0.49, 9.2], "600 to 700": [9.1, 0.672, 9.9, 0.5, 8.7], "700 to 800": [9.3, 0.593, 7.1, 0.49, 9.3], "800 to 900": [9.4, 0.475, 4.5, 0.43, 9.1], "900 to 1000": [9.6, 0.353, 2.6, 0.39, 10.4], "1000 to 1100": [9.8, 0.248, 1.4, 0.36, 7.0], "1100 to 1200": [9.1, 0.157, 0.6, 0.29, 6.5], "1200 to 1300": [6.5, 0.09, 0.2, 0.19, 3.0], "1300 to 1400": [3.7, 0.039, 0.0, 0.1, 2.5], "1400 to 1500": [1.7, 0.016, 0.0, 0.06, 2.7], "1500 to 1600": [1.5, 0.006, 0.0, 0.03, 6.5], "1600 to 1700": [0.7, 0.002, 0.0, 0.03, 1.1], "1700 to 1800": [0.2, 0.0, 0.0, 0.03, 0.0], "1800 to 1900": [0.1, 0.0, 0.0, 0.02, 0.4]}}, "run_times": ["r²SCAN+rVV10 relaxation, perturbation theory and Allen–Feldman sums in our DFT code, 4 runs (100 atoms): 269 to 338 s each on 16 vCPUs (AMD EPYC).", "r²SCAN+rVV10 relaxation, perturbation theory with a field and Allen–Feldman sums in our DFT code, 2 runs (100 atoms): 350 to 365 s each on 16 vCPUs (AMD EPYC)."]}